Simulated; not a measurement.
{"property": "how strain changes a hop's barrier", "host": "rutile SnO2", "formula": "SnO2", "defect": "an interstitial Fe", "symbol": "Fe_i", "method": "Plane-wave PAW DFT, in a supercell of 120 sites with one k-point away from Γ, Gaussian smearing of 0.01 eV and no symmetry, at 0 K and without vibrations, dispersion or spin–orbit coupling. The starts are the lowest form and the highest saddle of the lowest path for long-range travel that a search with elastic bands had found in r²SCAN, without strain and with an older build. r²SCAN relaxed the atoms to 0.005 eV/Å without strain, and to 0.01 at each strain of the series. The saddle, to twice those forces, came from a minimum-mode search that tested its curvature and order once but not its ends, and was mostly followed by relaxations across that mode and our own Newton steps along it. HSE06 and PBEsol each moved the atoms again, without strain. Each method has its own lattice and elastic constants, and its cutoff's middle is 570 eV in r²SCAN, 510 eV in HSE06 and 510 eV in PBEsol. Each relaxed cell was searched for lower electronic states, with an open shell's net spin held. A strained one starts from the unstrained structure and magnetic order, so another form may come lower under strain. Dipoles come from the stress less the perfect supercell's, averaged over the defect's own symmetry. Charged formation energies have Kumagai and Oba's correction, with r²SCAN's static permittivity and its slope in the strain. Their dipoles take the band edge's own slope, in place of the program's estimated offset. A barrier is a plain difference of energies.", "known_error": "This kind missed its check against measurements. The main methods missed five measured migration volumes, all small, by 93% of their mean size on average. Only one was in a host with a gap, germanium, where r²SCAN has the right sign but over twice the size. No saddle's anisotropy was checked. A migration volume can depend on the supercell's size, mostly in oxides and Ge. In r²SCAN a larger supercell changed 13 of 77 migration volumes by over 10% and 0.5 Å³, with a median of 19% among those. Ten of them were among the 32 in oxides, and two among the five in Ge.", "definitions": "Strain and stress are positive in tension. The conventional cell's a lies along x and its b in the plane of x and y, and tensors are listed as xx, yy, zz, yz, xz and xy. The elastic dipole is minus the formation energy's slope in the strain, with the atoms' chemical potentials fixed. The relaxation volume is that energy's slope in the pressure, where 1 Å³ is 6.24 meV/GPa. It's the crystal's change of volume at a fixed number of sites. An atom's listed neighbours are only its nearest, and may leave out bonds that are over about a tenth longer. A charged defect's values depend on where its electrons go, and have the Fermi level tied to the valence band's top unless they name the conduction band. Where a strain splits either edge, dipoles and slopes take its mean. The barrier is the saddle's energy over the lowest form's, which needn't lie beside it, and leaves out the defect's formation. The migration dipole is the saddle's less the mean over the lowest form's orientations, and a positive migration volume means that pressure raises the barrier. Under biaxial strain the crystal is a film on the named plane with a free face, and under uniaxial stress a bar along the named direction with free sides, both by linear elasticity. Slopes are for the printed orientation under each equivalent plane or direction. The series takes at each sign the one that lowers the energy most, as if the defect could turn, and does so for the form and the saddle separately, so it gives the easiest copy of this hop, which needn't be enough for long-range travel. The barrier's slopes hold only while a strain splits the lowest form's orientations by less than kT.", "notes": ["This charge needn't be the stable one at a given Fermi level.", "Without strain, one such path runs only along one line, or any equivalent one, and the search found none as low that spreads further.", "All the methods share a supercell and k-point that needn't have the host's symmetry. Where an unpaired electron has nearly equal orbitals to choose from, that can pick one or turn the dipole."], "host_crystal": {"space_group": "P4_2/mnm", "a_b_c_Å": {"r²SCAN": [4.76, 4.76, 3.201], "HSE06": [4.755, 4.755, 3.188], "PBEsol": [4.769, 4.769, 3.212]}, "volume_per_atom_Å3": {"r²SCAN": 12.08, "HSE06": 12.01, "PBEsol": 12.18}, "bulk_modulus_GPa": {"r²SCAN": 203, "HSE06": 206, "PBEsol": 187}, "elastic_constants_in_r²SCAN_GPa": {"C11": 255, "C12": 174, "C13": 152, "C33": 437, "C44": 100, "C66": 205}, "band_gap_eV": {"r²SCAN": 1.78, "HSE06": 2.94, "PBEsol": 0.92}, "gap_under_pressure_meV_per_GPa": {"r²SCAN": 53.5, "HSE06": 55.0, "PBEsol": 53.6}}, "lowest_form": {"charge": 3, "net_spin_μB": 5, "structure_in_r²SCAN": {"point_group_within_0.04_Å": "2/m", "in_words": "One Fe lies between the sites, with 2 O at 1.88 Å and 4 O at 2.10 Å. The host's other largest moves are Sn by 0.37 Å and Sn by 0.36 Å. The largest moments, in μB, are 4.01 on Fe, 0.17 on O, 0.17 on O and 0.12 on O.", "nearest_atoms_Å": ["Fe 0.00 0.00 0.00", "O -1.03 -1.57 0.00", "O 1.03 1.57 0.00", "O 1.32 -0.80 -1.42", "O -1.32 0.80 -1.42", "O 1.32 -0.79 1.42", "O -1.32 0.79 1.42", "Sn 2.74 0.03 0.00", "Sn -2.74 -0.03 0.00"]}, "Bader_charges_and_volumes_in_r²SCAN": "Fe +1.79 e and 7.3 Å³; the perfect host's O -1.31 e and 13.2 Å³; the perfect host's Sn +2.63 e and 9.9 Å³", "elastic_dipole_eV": {"r²SCAN": [10.5, 18.5, 8.2, 0.0, 0.0, 1.4], "HSE06": [11.4, 19.4, 7.6, 0.0, 0.0, 1.4], "PBEsol": [9.2, 16.6, 8.2, 0.0, 0.0, 0.6]}, "relaxation_volume_Å3": {"r²SCAN": 10.6, "HSE06": 10.9, "PBEsol": 10.4}, "relaxation_volume_with_the_Fermi_level_at_the_conduction_band_Å3": {"r²SCAN": 36.3, "HSE06": 37.4, "PBEsol": 36.2}}, "saddle": {"charge": 3, "net_spin_μB": 5, "structure_in_r²SCAN": {"point_group_within_0.04_Å": "-4", "in_words": "One Fe lies between the sites, with 4 O at 1.88 Å. The host's other largest moves are Sn by 0.32 Å, Sn by 0.32 Å, Sn by 0.32 Å and Sn by 0.32 Å. The largest moments, in μB, are 3.96 on Fe, 0.20 on O, 0.20 on O and 0.20 on O.", "nearest_atoms_Å": ["Fe 0.00 0.00 0.00", "O -1.45 0.93 -0.73", "O -0.93 -1.45 0.73", "O 1.45 -0.93 -0.73", "O 0.93 1.45 0.73", "Sn -2.69 -0.02 0.85", "Sn 0.02 -2.69 -0.85", "Sn 2.69 0.02 0.85", "Sn -0.02 2.69 -0.85"]}, "Bader_charges_and_volumes_in_r²SCAN": "Fe +1.72 e and 8.1 Å³", "elastic_dipole_eV": {"r²SCAN": [16.8, 16.8, 10.9, 0.0, 0.0, 0.0], "HSE06": [17.9, 17.9, 10.4, 0.0, 0.0, 0.0], "PBEsol": [15.1, 15.1, 10.6, 0.0, 0.0, 0.0]}, "relaxation_volume_Å3": {"r²SCAN": 12.5, "HSE06": 12.9, "PBEsol": 12.3}, "relaxation_volume_with_the_Fermi_level_at_the_conduction_band_Å3": {"r²SCAN": 38.2, "HSE06": 39.4, "PBEsol": 38.1}}, "hop": {"largest_moves_between_its_ends": "Fe by (0.0, 0.0, 1.6) Å", "barrier_eV": {"r²SCAN": 0.19, "HSE06": 0.23, "PBEsol": 0.11}, "migration_dipole_eV": {"r²SCAN": [2.3, 2.3, 2.7, 0.0, 0.0, 0.0], "HSE06": [2.5, 2.5, 2.8, 0.0, 0.0, 0.0], "PBEsol": [2.2, 2.2, 2.4, 0.0, 0.0, 0.0]}, "migration_volume_Å3": {"r²SCAN": 1.9, "HSE06": 2.0, "PBEsol": 1.9}, "slopes_of_the_barrier": {"meV_per_%_of_biaxial_strain": {"(0 0 1)": {"r²SCAN": -28, "HSE06": -31, "PBEsol": -27}}, "meV_per_%_of_strain_under_uniaxial_stress": {"[1 0 0], [0 1 0]": {"r²SCAN": -6, "HSE06": -6, "PBEsol": -5}}}, "classical_rates_with_an_assumed_prefactor_of_1e13_per_s": {"at_400_°C": "A method's barrier is under 3 kT, so such a rate doesn't apply."}}, "agreement_of_the_methods": "Each of the defect's volumes and slopes has 3 methods. Of the 6 that aren't close to zero, they agree on every sign, and their range is a median 5% of the largest size.", "series_in_r²SCAN": {"hydrostatic_pressure": {"volume_change_%": [-1.5, 0.0, 1.5], "pressure_GPa": [3.18, 0.0, -2.92], "lowest_form": {"mean_distance_from_Fe_to_its_6_nearest_O_Å": [2.017, 2.024, 2.032]}, "saddle": {"mean_distance_from_Fe_to_its_4_nearest_O_Å": [1.873, 1.875, 1.878]}, "barrier_eV": [0.224, 0.188, 0.152]}, "biaxial_strain_on_(0 0 1)": {"strain_%": [-2.0, -1.0, 0.0, 1.0, 2.0], "stress_GPa": [-6.9, -3.34, 0.0, 3.11, 6.0], "volume_change_per_unit_strain": 1.31, "lowest_form": {"mean_distance_from_Fe_to_its_6_nearest_O_Å": [2.013, 2.019, 2.024, 2.031, 2.037]}, "saddle": {"mean_distance_from_Fe_to_its_4_nearest_O_Å": [1.866, 1.87, 1.875, 1.881, 1.887]}, "barrier_eV": [0.246, 0.216, 0.188, 0.159, 0.129]}, "uniaxial_stress_along_[1 0 0]_unless_another_is_named": {"strain_%": [-1.0, 0.0, 1.0], "stress_GPa": [-1.27, 0.0, 1.29], "volume_change_per_unit_strain": 0.26, "lowest_form": {"direction": ["[1 0 0]", null, "[0 1 0]"], "mean_distance_from_Fe_to_its_6_nearest_O_Å": [2.021, 2.024, 2.023]}, "saddle": {"mean_distance_from_Fe_to_its_4_nearest_O_Å": [1.875, 1.875, 1.877]}, "barrier_eV": [0.262, 0.188, 0.251]}}, "run_times": ["r²SCAN relaxation and search for lower states of the perfect supercell, in the DFT code (120 atoms): 69 s on 8 vCPUs (AMD EPYC).", "r²SCAN relaxation and search for lower states, in the DFT code (121 atoms): 230 s on 8 vCPUs (AMD EPYC).", "r²SCAN relaxations and searches for lower states under strain of the perfect supercell, in the DFT code, 4 runs (120 atoms): 148 to 257 s each on 8 vCPUs (AMD EPYC, Intel Xeon).", "r²SCAN relaxations and searches for lower states under strain, in the DFT code (121 atoms): 1,451 s on 8 vCPUs (AMD EPYC 9755).", "r²SCAN saddle search and search for lower states, in the DFT code (121 atoms): 2,531 s on 8 vCPUs (Intel Xeon).", "r²SCAN saddle searches and searches for lower states under strain, in the DFT code (121 atoms): 1,625 s on 8 vCPUs (AMD EPYC).", "HSE06 relaxation and search for lower states of the perfect supercell, in the DFT code (120 atoms): 27 s on one H200.", "HSE06 relaxation and search for lower states, in the DFT code (121 atoms): 25 s on one H100.", "HSE06 saddle search and search for lower states, in the DFT code (121 atoms): 27 s on one H100.", "PBEsol relaxation and search for lower states of the perfect supercell, in the DFT code (120 atoms): 44 s on 8 vCPUs (AMD EPYC).", "PBEsol relaxation and search for lower states, in the DFT code (121 atoms): 563 s on 8 vCPUs (Intel Xeon).", "PBEsol saddle search and search for lower states, in the DFT code (121 atoms): 167 s on 8 vCPUs (Intel Xeon)."]}